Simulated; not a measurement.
{"material": "amorphous SiO₂/largely crystalline HfO₂ with an oxide layer of 50% Al and 50% In", "family": "dipole layers between amorphous silica and largely crystalline hafnia", "design": {"dopant": "Al", "codopant": "In", "share": 50}, "added_cations_1e14_per_cm2": {"Al": 3.63, "In": 3.63}, "method": "Learned potentials made this structure. NEP89 quenched the two films, and PET-MAD relaxed them, and then, with every mass set to 25 u, melted the middle of the stack at 5000 K, held it at 3200 K for 4.5 ps, cooled it to 1400 K in 9 ps and then to 100 K, and relaxed it. r²SCAN at 500 eV (PAW, Γ point, dipole correction) then relaxed it for up to 12 steps, towards 0.12 eV/Å. Atoms tagged 0 stayed where the potentials put them, and those tagged 2 moved as one body. The undoped stacks' and crystalline oxides' values were calculated beforehand in the DFT code, with the same PAW files. A threshold shift is the vacuum step of a blank, which is the same stack with a layer of HfO₂, less this stack's.", "check_against_measurements": "This method missed its check: for six elements, differences between mean shifts were 0.32 V off, where 0.25 was allowed and predicting no change gives 0.44. That supports a large change's direction, and not its size. The other quantities are unchecked. Measured with Al alone, in other stacks: +40 mV for each 10¹⁴/cm² (Suarez-Segovia et al., IEEE Electron Device Letters), and +0.12 V for 0.56 nm of its oxide (Zheng et al., IEEE Transactions on Electron Devices, 2022). No measured shift was compared for In.", "limits": "There is no silicon channel, gate metal or fixed charge, and the layer was put at the interface by hand. The potentials have no explicit long-range electrostatics. PET-MAD's energies favour large dipoles more than r²SCAN's do, so it probably exaggerates differences between layers. The slab's free faces can set its gap. The melt's height is fixed by an assumed volume for each oxide, which the added thickness mostly repeats.", "note": "This is one small glass. Its step scatters from glass to glass by 0.6 to 1.2 V, depending on the layer, so only the mean of many is a prediction. A state's shares are as the DFT code divides it among the atoms, and another division would give other shares.", "zero_of_the_shifts": "The blank only adds HfO₂ to HfO₂, which should shift nothing, yet its vacuum step lies 0.26 ± 0.05 V from that of the stack with no layer, for an unknown cause. So the zero of these shifts is unsure by about that much, and those from the blank were mostly more negative than the measured ones.", "threshold_shift_of_all_cells_V": {"mean": 0.037, "standard_error": 0.075, "cells": 128, "mean_from_the_stack_with_no_layer": 0.302}, "r2SCAN": {"vacuum_step_hafnia_less_silica_eV": -2.364, "slab_gap_eV": 3.787, "highest_filled_state_shares": {"Si": 0.01, "O": 0.95, "Hf": 0.03, "In": 0.01, "Al": 0.0}, "lowest_empty_state_shares": {"Si": 0.04, "O": 0.54, "Hf": 0.1, "In": 0.29, "Al": 0.02}, "threshold_shift_V": 0.282, "largest_force_left_eV_per_angstrom": 0.103, "dopants": {"Al": {"effective_coordination_number": 4.14, "oxygen_bond_angstrom": 1.781, "share_of_its_oxygens_on_Si": 0.4, "share_of_its_oxygens_on_Hf": 0.67}, "In": {"effective_coordination_number": 4.82, "oxygen_bond_angstrom": 2.142, "share_of_its_oxygens_on_Si": 0.65, "share_of_its_oxygens_on_Hf": 0.55}}, "Si_O_Si_bridges": 40, "oxygens_on_one_Si": 16, "O_O_bonds": 0}, "structure_from_the_learned_potentials": {"cell_angstrom": [10.5, 10.5, 29.0], "elements": "Si Si Si O O Si O Si O O O O O Si O Si O Si O O O Si O O Si O O O O O Si Si Si O Si Si O Si O O O O Si O Si O O O O O Si Si O O O Si Si O O O Si O O Si O O O O O O O O Hf O O O Hf O O O O O O O O O O O Hf Hf O O O O Hf O Hf Hf Hf Hf Hf O O O O Hf O Hf O Hf Hf O O O O Hf O O Hf O Hf Hf Hf O O Hf Hf O Hf Hf O O O O Hf O O O O O O O O O O O O O In In O O In O Al O O O Al Al O O Al In", "tags": "10000010011110101010001000001111110011000001101000111111111011110110100012221221221222211111122111212121121212221121112221122111221221211122122111111111111111111111", "positions_angstrom": [[4.85, 7.416, 14.63], [4.351, 6.326, 9.016], [2.448, 8.462, 8.167], [2.838, 4.144, 6.327], [7.627, 9.33, 5.469], [5.653, 1.527, 7.916], [5.371, 0.513, 9.138], [7.677, 0.293, 6.163], [6.146, 0.677, 6.597], [2.705, 5.123, 13.856], [8.862, 8.868, 13.468], [3.909, 6.53, 10.584], [3.894, 2.81, 14.476], [7.079, 5.138, 6.269], [9.264, 0.797, 12.498], [1.261, 4.443, 6.576], [0.661, 6.551, 10.324], [0.442, 7.311, 6.517], [4.366, 9.118, 10.892], [1.574, 8.473, 6.783], [0.241, 3.421, 5.775], [9.214, 2.897, 6.092], [7.714, 3.988, 11.554], [8.537, 1.519, 5.432], [8.112, 7.9, 6.099], [5.745, 7.101, 8.857], [7.882, 7.853, 7.72], [10.353, 6.924, 7.968], [9.577, 4.713, 9.752], [0.86, 1.3, 11.049], [0.904, 8.127, 10.712], [10.014, 0.421, 11.044], [8.621, 5.176, 10.99], [10.295, 9.297, 11.107], [7.291, 6.694, 8.709], [4.309, 4.074, 7.005], [5.991, 1.604, 13.243], [9.251, 10.36, 13.88], [3.362, 9.729, 8.515], [4.557, 2.524, 7.317], [8.149, 4.062, 5.707], [8.451, 0.153, 7.581], [8.473, 1.536, 8.45], [1.375, 8.714, 9.316], [4.106, 10.31, 9.818], [7.405, 5.312, 7.861], [2.102, 8.087, 11.814], [3.285, 7.091, 8.081], [7.002, 2.208, 8.519], [9.685, 7.836, 5.665], [5.409, 2.241, 14.606], [9.486, 5.341, 13.843], [7.858, 6.453, 10.228], [4.357, 7.542, 13.072], [0.221, 5.612, 14.87], [2.671, 3.555, 13.682], [2.356, 1.491, 11.657], [9.062, 1.034, 9.894], [2.558, 0.548, 12.948], [4.376, 4.826, 8.44], [3.707, 7.798, 11.618], [5.318, 5.952, 15.078], [2.606, 3.039, 12.13], [0.181, 5.651, 9.025], [0.984, 4.418, 8.196], [3.34, 1.055, 10.484], [2.229, 6.71, 17.65], [9.368, 2.627, 7.69], [5.229, 1.115, 15.832], [7.318, 6.586, 5.534], [1.026, 5.926, 5.939], [5.529, 4.662, 6.079], [1.132, 9.739, 19.486], [3.655, 6.44, 21.745], [6.142, 1.193, 23.504], [3.655, 9.939, 21.747], [6.292, 2.908, 19.332], [6.184, 6.44, 21.547], [0.937, 6.436, 21.568], [7.45, 2.518, 17.738], [6.141, 4.691, 23.502], [3.342, 1.186, 23.565], [4.716, 6.279, 18.01], [8.582, 8.187, 23.568], [0.896, 4.686, 23.524], [6.142, 8.196, 23.497], [8.911, 2.933, 21.753], [10.243, 4.803, 19.996], [6.438, 9.971, 19.434], [3.722, 8.149, 18.15], [4.992, 8.215, 19.814], [2.254, 4.781, 19.614], [7.545, 4.662, 19.357], [6.184, 9.946, 21.543], [2.193, 6.437, 23.148], [7.89, 10.151, 17.899], [1.031, 6.483, 19.414], [0.038, 3.572, 16.005], [10.029, 1.184, 22.048], [8.901, 1.399, 18.281], [7.434, 9.938, 23.132], [2.544, 2.312, 18.524], [0.938, 9.938, 21.567], [5.243, 9.721, 17.644], [2.322, 8.063, 19.717], [2.193, 2.935, 23.147], [1.9, 4.292, 16.725], [10.026, 4.684, 22.05], [7.502, 8.161, 19.538], [7.434, 6.437, 23.134], [2.193, 9.937, 23.148], [8.911, 9.935, 21.751], [6.19, 8.419, 14.728], [5.006, 4.602, 19.877], [6.186, 2.936, 21.545], [1.06, 3.079, 19.533], [2.795, 10.066, 18.384], [5.012, 1.118, 19.58], [7.434, 2.934, 23.134], [3.342, 8.187, 23.564], [4.773, 4.689, 22.028], [3.534, 4.572, 18.11], [6.293, 6.369, 19.342], [0.939, 2.931, 21.566], [3.657, 2.938, 21.749], [8.814, 8.072, 17.976], [3.936, 1.102, 17.588], [10.103, 3.272, 18.192], [4.772, 8.191, 22.026], [4.774, 1.189, 22.028], [8.861, 4.533, 16.633], [0.898, 8.188, 23.525], [8.58, 4.684, 23.566], [10.171, 1.57, 16.533], [10.027, 8.187, 22.05], [7.598, 1.206, 19.896], [0.1, 9.579, 17.694], [8.436, 8.509, 16.077], [0.898, 1.188, 23.525], [8.584, 1.183, 23.566], [0.049, 1.14, 19.781], [8.912, 6.436, 21.756], [3.34, 4.688, 23.563], [3.615, 7.822, 15.67], [9.544, 5.705, 12.269], [0.295, 10.435, 14.58], [6.542, 3.362, 14.949], [9.983, 6.4, 18.09], [6.999, 5.139, 15.924], [6.743, 10.116, 16.005], [4.84, 3.077, 17.744], [10.261, 8.235, 19.881], [2.167, 6.155, 15.549], [2.301, 0.597, 16.077], [1.847, 0.993, 14.415], [8.167, 0.61, 14.808], [9.303, 3.725, 14.129], [1.381, 2.735, 14.423], [7.927, 7.899, 14.53], [0.598, 0.101, 16.373], [8.154, 6.175, 14.37], [7.347, 6.573, 17.592], [9.084, 4.823, 18.428], [7.758, 2.644, 13.13]]}, "structure_after_r2SCAN": {"cell_angstrom": [10.5, 10.5, 29.0], "elements": "Si Si Si O O Si O Si O O O O O Si O Si O Si O O O Si O O Si O O O O O Si Si Si O Si Si O Si O O O O Si O Si O O O O O Si Si O O O Si Si O O O Si O O Si O O O O O O O O Hf O O O Hf O O O O O O O O O O O Hf Hf O O O O Hf O Hf Hf Hf Hf Hf O O O O Hf O Hf O Hf Hf O O O O Hf O O Hf O Hf Hf Hf O O Hf Hf O Hf Hf O O O O Hf O O O O O O O O O O O O O In In O O In O Al O O O Al Al O O Al In", "tags": "10000010011110101010001000001111110011000001101000111111111011110110100012221221221222211111122111212121121212221121112221122111221221211122122111111111111111111111", "positions_angstrom": [[4.517, 7.381, 14.615], [4.351, 6.326, 9.016], [2.448, 8.462, 8.167], [2.838, 4.144, 6.327], [7.627, 9.33, 5.469], [5.653, 1.527, 7.916], [5.352, 0.535, 9.158], [7.677, 0.293, 6.163], [6.146, 0.677, 6.597], [2.248, 5.152, 13.706], [8.474, 8.813, 13.29], [3.862, 6.534, 10.568], [3.562, 2.948, 14.426], [7.079, 5.138, 6.269], [9.054, 0.744, 12.386], [1.261, 4.443, 6.576], [0.613, 6.518, 10.319], [0.442, 7.311, 6.517], [4.307, 9.125, 10.898], [1.574, 8.473, 6.783], [0.241, 3.421, 5.775], [9.214, 2.897, 6.092], [7.597, 3.924, 11.436], [8.537, 1.519, 5.432], [8.112, 7.9, 6.099], [5.745, 7.101, 8.857], [7.882, 7.853, 7.72], [10.353, 6.924, 7.968], [9.532, 4.684, 9.707], [0.763, 1.188, 11.021], [0.824, 8.099, 10.673], [9.905, 0.346, 11.008], [8.53, 5.114, 10.914], [10.172, 9.222, 11.062], [7.291, 6.694, 8.709], [4.309, 4.074, 7.005], [5.57, 1.645, 13.047], [8.898, 10.288, 13.72], [3.362, 9.729, 8.515], [4.557, 2.524, 7.317], [8.149, 4.062, 5.707], [8.451, 0.153, 7.581], [8.473, 1.536, 8.45], [1.362, 8.706, 9.312], [4.08, 10.324, 9.82], [7.405, 5.312, 7.861], [2.007, 8.101, 11.785], [3.285, 7.091, 8.081], [7.002, 2.208, 8.519], [9.685, 7.836, 5.665], [5.025, 2.258, 14.439], [9.13, 5.299, 13.756], [7.828, 6.442, 10.219], [4.181, 7.506, 13.038], [-0.198, 5.598, 14.836], [2.318, 3.578, 13.574], [2.243, 1.459, 11.616], [8.999, 1.014, 9.877], [2.409, 0.566, 12.952], [4.376, 4.826, 8.44], [3.603, 7.804, 11.573], [4.866, 5.888, 15.068], [2.383, 3.028, 12.041], [0.151, 5.631, 9.011], [0.984, 4.418, 8.196], [3.28, 1.047, 10.484], [1.669, 6.837, 17.428], [9.368, 2.627, 7.69], [4.82, 1.101, 15.635], [7.318, 6.586, 5.534], [1.026, 5.926, 5.939], [5.529, 4.662, 6.079], [0.686, 9.716, 19.33], [3.172, 6.415, 21.561], [5.659, 1.169, 23.32], [3.172, 9.915, 21.563], [5.858, 2.874, 19.159], [5.701, 6.416, 21.363], [0.454, 6.411, 21.384], [7.039, 2.497, 17.584], [5.658, 4.667, 23.318], [2.859, 1.161, 23.381], [4.193, 6.259, 17.883], [8.099, 8.163, 23.384], [0.413, 4.662, 23.34], [5.659, 8.172, 23.313], [8.428, 2.908, 21.569], [9.774, 4.761, 19.819], [5.964, 9.938, 19.252], [3.239, 8.153, 17.957], [4.529, 8.21, 19.627], [1.784, 4.784, 19.412], [7.076, 4.665, 19.156], [5.701, 9.922, 21.359], [1.71, 6.412, 22.964], [7.41, 10.121, 17.685], [0.566, 6.471, 19.225], [-0.369, 3.547, 15.863], [9.546, 1.16, 21.864], [8.473, 1.346, 18.115], [6.952, 9.913, 22.948], [2.14, 2.324, 18.381], [0.455, 9.913, 21.383], [4.775, 9.733, 17.468], [1.859, 8.039, 19.56], [1.71, 2.911, 22.963], [1.505, 4.289, 16.587], [9.543, 4.66, 21.866], [7.038, 8.157, 19.383], [6.951, 6.413, 22.95], [1.71, 9.912, 22.964], [8.428, 9.911, 21.567], [5.885, 8.333, 14.75], [4.545, 4.55, 19.699], [5.703, 2.911, 21.361], [0.627, 3.059, 19.364], [2.351, 10.074, 18.261], [4.559, 1.103, 19.424], [6.951, 2.91, 22.95], [2.859, 8.162, 23.38], [4.29, 4.665, 21.844], [3.12, 4.488, 17.958], [5.818, 6.376, 19.151], [0.456, 2.907, 21.382], [3.174, 2.914, 21.565], [8.376, 8.046, 17.822], [3.5, 1.074, 17.41], [9.679, 3.223, 18.022], [4.289, 8.166, 21.842], [4.291, 1.165, 21.844], [8.438, 4.502, 16.495], [0.414, 8.164, 23.341], [8.097, 4.66, 23.382], [9.719, 1.539, 16.34], [9.544, 8.163, 21.866], [7.16, 1.163, 19.719], [-0.357, 9.609, 17.568], [8.237, 8.478, 15.903], [0.415, 1.164, 23.341], [8.101, 1.159, 23.382], [-0.407, 1.125, 19.617], [8.429, 6.412, 21.572], [2.858, 4.664, 23.379], [3.263, 7.853, 15.588], [9.387, 5.662, 12.216], [-0.064, 10.363, 14.44], [6.221, 3.31, 14.788], [9.492, 6.359, 17.948], [6.596, 5.089, 15.784], [6.334, 10.137, 15.811], [4.438, 3.026, 17.564], [9.792, 8.218, 19.699], [1.762, 6.166, 15.411], [1.867, 0.602, 15.968], [1.464, 0.966, 14.289], [7.771, 0.572, 14.576], [8.95, 3.682, 14.025], [1.031, 2.712, 14.28], [7.612, 7.849, 14.42], [0.161, 0.081, 16.225], [7.758, 6.118, 14.2], [6.854, 6.624, 17.403], [8.645, 4.767, 18.278], [7.421, 2.571, 12.988]]}, "run_times": ["melt and quench of 2 cells with the learned potential PET-MAD, 64 runs (164 atoms): 1,983 to 5,738 s each on 4 vCPUs (AMD EPYC, Intel Xeon).", "r²SCAN relaxation, 128 runs (164 atoms): 97 to 1,461 s each on 16 vCPUs (AMD EPYC, Intel Xeon).", "HSE06 single point, 4 runs (164 atoms): 412 to 609 s each on 16 vCPUs (AMD EPYC)."]}